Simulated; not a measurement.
{"formula": "TiS", "space_group": "P-6m2", "property": "dilute substitutional solute", "of": {"solute": "Se"}, "method": {"name": "r²SCAN supercell, relaxed in a fixed cell and corrected for its strain", "program": "dft", "known_error": "In pure non-magnetic metals, plain r²SCAN missed 22 measured heats of solution by 0.13 eV on average and up to 0.5, 32 changes of volume by 0.6 Å³ and up to 3.8, with transition metals' the worst, and 18 bindings with a vacancy by 0.07 eV and up to 0.2, and all three heats at saturation were 0.3 to 0.7 eV too high; no compound was checked."}, "notes": ["One atom of Se took the place of one of S or Ti in a supercell of 54 atoms that repeats every 9.6 Å, and the atoms were relaxed in the fixed cell. Each of two unlike sites was calculated."], "structure": {"cell": {"a": 3.266, "c": 3.212}, "sites": [["Ti", "1a", 0, 0, 0], ["S", "1d", "1/3", "2/3", 0.5]], "relaxed_in": "r²SCAN", "starting_structure": "a calculated one from the Materials Project"}, "values": {"replaces": "S", "heat_of_solution_from_its_element_eV": -2.07, "chemical_potential_of_the_replaced_atom_for_that_heat_from_its_element_eV": -2.97, "heat_of_solution_at_saturation_eV": 0.17, "change_of_volume_Å3_per_solute_atom": 4.6, "strongest_binding_with_a_neighbouring_vacancy_that_is_not_rare_at_that_chemical_potential_eV": 0.01, "that_vacancy_is_of": "S"}, "ground_state": {"method": "r²SCAN", "program": "dft", "energy_above_hull_meV_per_atom": 0, "magnetic_order": "none"}, "notes_on_the_results": {"notes": ["Its heat of solution on S is −2.07 eV, counted from trigonal Se (space group P3_121), so dissolving it gives off heat. That is for the growth of the host that favours the solute most, with a chemical potential, counted from the element at 0 K, of −2.97 eV for S, in equilibrium with solid Ti₂S from the Materials Project. The heat would be 4.09 eV on Ti, in the growth that favours each. So those differences needn't be site preferences. The Se prefers the site of S to that of Ti by 7.39 eV where the host is grown poorest in S, and the site of S to that of Ti by 4.92 eV where it is poorest in Ti. At saturation the heat on S is 0.17 eV, with chemical potentials, counted from the elements at 0 K, of −1.88 eV for Se and −2.62 eV for S, in equilibrium with solid TiSe (structure by analogy). That heat depends on how stable solid TiSe really is, for which only a predicted structure was used. The higher the heat at saturation, the less dissolves.", "With the Se on S, relaxing moves the nearest atoms: 6 Ti by 0.05 Å outwards. The Se stays on the site, and as nearest neighbours has 6 Ti at 2.53 Å. By the cell's stress and the host's bulk modulus, each atom of Se would swell the crystal by 4.6 Å³, or 31% of a mean atom's volume. This state has no moments, and no run started with one on the solute.", "On Ti the Se would change the volume by +12.8 Å³, ends 0.55 Å off the site, and has 6 S at 2.39 to 2.85 Å and 2 Ti at 2.78 Å.", "Its binding energy with a vacancy of S at 3.27 Å is 0.01 eV, which is too little to tell from none. There the Se, which is on S, moves 0.05 Å towards the empty site. With other neighbours it is 0.15 eV for Ti at 2.48 Å and −0.03 eV for S at 3.21 Å. Each is counted from the solute and the vacancy in cells of their own, with every cell corrected for its strain. A lone vacancy takes 1.77 eV on S and 2.45 eV on Ti, in the growth for which the heat of solution is given. A kind that takes over 0.3 eV more than the cheapest is rare, and its binding doesn't count.", "No site between the atoms was calculated. Each cell was relaxed again after the Se, or a lone vacancy's neighbour, had been pushed 0.3 Å off its place, so that no symmetry could hold it. That lowered the cell's energy by 0.20 eV for the lone Se on Ti, and the results above are for that form. A lower form may still have been missed. Zero-point motion and the entropy of vibrations are left out."]}, "run_times": {"this_property": ["Choice of a supercell: 3 s on 16 vCPUs (AMD EPYC).", "r²SCAN single point, 3 runs (2 atoms, 18×18×18 k-mesh): 9 to 10 s each on 4 vCPUs (AMD EPYC), summing to 28 s.", "r²SCAN single point, 16 runs: from 33 s (54 atoms, 3×3×3 k-mesh, spin-polarised) to 8.4 min (54 atoms, 6×6×6 k-mesh, spin-polarised) on 16 vCPUs (AMD EPYC), summing to 28 min.", "r²SCAN relaxation in a fixed cell, 25 runs (3×3×3 k-mesh): from 15 s (54 atoms, 4 steps) to 2.2 min (53 atoms, spin-polarised, 5 steps) on 16 vCPUs (AMD EPYC), summing to 21 min.", "Together these used 13 vCPU-hours.", "Its runs, timed or not, include those on the perfect crystal, but not any shared ones behind its elements' energies and its competing phases."]}}